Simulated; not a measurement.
{"material": "amorphous Hf₃₇Si₃₇Zr₂₆ oxynitride with 6% N", "family": "amorphous high-κ oxides", "design": {"base": "Zr", "second": "Si", "second_percent": 37, "third": "Hf", "third_percent": 37, "fourth": null, "fourth_percent": 0, "nitrogen": 6}, "nominal_atomic_percent": {"Hf": 12.58, "N": 3.96, "O": 62.05, "Si": 12.58, "Zr": 8.84}, "method": "One cell of this glass, which learned potentials quenched from the melt and DFT then relaxed. One cell's values scatter about the glass's. Springs kept the hot anions from pairing. So fast a quench leaves more disorder than a real glass has, and the composition may really crystallise or unmix. VASP then calculated the cells in r²SCAN+rVV10 at one k-point, without spin. A cell counts as relaxed if no force is over 0.15 eV/Å. A learned potential proposes how the ions follow a strain or a field, and directions in which it slides are pinned. That can leave one cell's modulus a fifth too high. The moduli are Voigt's averages, an upper bound. Neighbours are counted within 1.32 times the cation's usual distance to its three nearest anions, and their means are over the cations. The mean bond length averages each kind of bond's median. The formation energy is from the elements' crystals and molecules, whose runs had their own cutoff and k-meshes, with no correction. The electrons' responses are plain r²SCAN's. The spectrum is of independent electrons on a finer mesh, with the empty bands raised by HSE06's shift. Tauc's line is fitted where α is 30,000 to 200,000 per cm, and no gap is given where it ends well below the cells' lowest transitions. The index is at 633 nm, from ε∞ in a finite field, with that spectrum's dispersion.", "check_against_measurements": {"summary": "Against measurements on dense films and bulk glasses of oxides and oxynitrides, this method's mean error, and its root-mean-square error in a change, were: density 1% low and 5% (45 cases); Young's modulus 18% low and 21% (29 cases); index 1% high and 3% (34 cases); dielectric constant κ 3% low and 37% (76 cases); Tauc gap 13% low and 23% (31 cases, and 1 with no value). Over amorphous materials of all sorts, they were 1% high and 2% for 50 bond lengths, and 1% high and 13% for 53 coordination numbers. No formation energy or thermal conductivity was compared.", "properties": {"density": {"bar": "met", "least_change_taken_as_resolved": "12%"}, "Young's modulus": {"bar": "missed, with an error in a change of 21% (23% among films), against a bar of 11% and 64% for predicting no change", "least_change_taken_as_resolved": "26%"}, "refractive index": {"bar": "missed, with an error in a change of 4.1% among films, against a bar of 3.5% and 19% for predicting no change", "least_change_taken_as_resolved": "7%"}, "dielectric constant κ": {"bar": "missed, with an error in a change of 37% (45% among films), against a bar of 15% and 90% for predicting no change", "least_change_taken_as_resolved": "57%"}, "Tauc gap": {"bar": "missed, with an error in a change of 23%, against a bar of 9% and 39% for predicting no change", "least_change_taken_as_resolved": "26%"}, "mean bond length": {"bar": "missed, with an error in a change of 2.7% among films, against a bar of 2% and 22% for predicting no change", "least_change_taken_as_resolved": "4%"}, "mean coordination number": {"bar": "missed, with an error in a change of 13% (15% among films), against a bar of 10% and 69% for predicting no change", "least_change_taken_as_resolved": "17%"}}}, "atoms_in_the_cell": {"Hf": 13, "N": 4, "O": 64, "Si": 13, "Zr": 9}, "density_g_per_cm3": 5.638, "youngs_modulus_gpa": 102.352, "mean_coordination": 5.286, "mean_bond_length_angstrom": 1.975, "formation_energy_ev_per_atom": -3.255, "static_dielectric_constant": 13.88, "refractive_index": 1.914, "tauc_gap_ev": 4.761, "bulk_modulus_gpa": 86.957, "shear_modulus_gpa": 39.25, "electronic_dielectric_constant": 3.561, "hse06_gap_between_levels_at_gamma_ev": 4.665, "failures": [], "structure_from_the_learned_potential": {"cubic_cell_side_angstrom": 11.071, "positions_angstrom": {"Hf": [[0.735, 10.749, 10.33], [5.663, 7.104, 9.812], [10.003, 6.616, 6.609], [8.399, 10.534, 11.016], [10.531, 1.321, 2.542], [3.417, 6.996, 1.162], [2.973, 2.12, 0.243], [4.368, 9.998, 10.041], [4.006, 4.844, 4.247], [3.531, 4.272, 8.064], [7.554, 1.287, 4.726], [7.673, 7.843, 1.528], [5.684, 0.409, 1.943]], "N": [[7.56, 5.981, 2.501], [2.222, 5.824, 8.697], [3.813, 7.897, 10.275], [10.236, 4.572, 6.823]], "O": [[4.468, 4.644, 6.328], [2.787, 0.874, 5.685], [4.177, 8.148, 2.652], [6.228, 7.641, 7.873], [8.989, 2.61, 7.988], [10.215, 0.13, 0.482], [0.761, 9.887, 6.32], [6.928, 2.036, 2.85], [2.565, 10.156, 8.928], [2.16, 0.226, 0.544], [3.53, 6.688, 4.848], [0.982, 0.022, 2.902], [7.061, 9.749, 1.24], [3.018, 3.869, 10.167], [4.435, 1.054, 10.039], [5.355, 4.446, 2.866], [3.023, 5.457, 2.415], [1.878, 4.596, 4.494], [0.387, 4.14, 9.838], [5.32, 10.825, 8.109], [3.465, 2.738, 4.289], [0.253, 2.806, 3.669], [1.833, 3.645, 7.099], [3.808, 2.126, 7.847], [6.399, 2.182, 8.47], [6.97, 3.856, 0.867], [0.093, 7.992, 7.983], [2.357, 8.958, 4.377], [6.179, 9.185, 9.819], [0.857, 8.787, 10.429], [6.597, 10.666, 3.689], [1.527, 2.973, 1.316], [4.017, 0.224, 3.42], [7.237, 1.15, 0.567], [8.075, 0.272, 9.17], [9.192, 9.253, 7.015], [1.867, 8.322, 1.666], [1.363, 1.533, 9.275], [0.416, 1.651, 6.663], [8.832, 8.979, 9.703], [7.054, 9.322, 5.96], [5.536, 1.431, 5.285], [5.427, 6.164, 0.784], [0.396, 7.41, 5.448], [7.745, 0.618, 6.74], [10.952, 5.968, 2.294], [5.145, 5.437, 8.745], [9.224, 0.668, 3.766], [7.466, 4.578, 7.183], [10.976, 10.716, 8.461], [10.196, 6.686, 10.467], [2.592, 8.199, 6.93], [8.765, 6.763, 8.225], [9.256, 2.575, 1.555], [4.883, 8.995, 4.93], [4.407, 10.228, 0.98], [7.604, 6.988, 10.674], [8.383, 2.977, 5.364], [7.151, 8.152, 3.637], [4.465, 1.93, 1.439], [6.075, 6.043, 4.85], [1.702, 5.978, 0.3], [9.458, 8.517, 1.39], [8.592, 6.519, 5.194]], "Si": [[7.669, 2.504, 1.453], [6.403, 9.326, 4.545], [5.023, 1.307, 8.526], [8.954, 7.324, 9.706], [7.812, 1.463, 8.101], [8.76, 3.768, 6.695], [7.419, 6.522, 4.089], [3.777, 8.096, 4.22], [4.074, 1.265, 4.702], [10.671, 9.474, 7.482], [6.317, 5.061, 1.758], [1.741, 4.978, 10.079], [1.528, 8.5, 5.749]], "Zr": [[1.877, 0.519, 7.532], [1.166, 4.528, 2.563], [1.539, 2.739, 5.219], [2.559, 10.167, 2.33], [0.078, 7.43, 0.98], [0.125, 3.182, 8.121], [7.271, 9.594, 7.865], [6.08, 5.857, 6.896], [2.069, 7.846, 8.85]]}}, "structure_relaxed_by_dft": {"cubic_cell_side_angstrom": 11.054, "positions_angstrom": {"Hf": [[0.737, 10.746, 10.322], [5.65, 7.088, 9.795], [9.996, 6.619, 6.587], [8.385, 10.496, 11.019], [10.52, 1.315, 2.512], [3.399, 6.974, 1.163], [2.962, 2.112, 0.241], [4.36, 9.978, 10.048], [3.988, 4.829, 4.239], [3.527, 4.253, 8.044], [7.552, 1.289, 4.715], [7.61, 7.829, 1.51], [5.689, 0.409, 1.947]], "N": [[7.552, 5.963, 2.494], [2.223, 5.812, 8.677], [3.801, 7.887, 10.268], [10.23, 4.573, 6.813]], "O": [[4.46, 4.64, 6.315], [2.79, 0.873, 5.682], [4.186, 8.11, 2.651], [6.209, 7.644, 7.87], [8.982, 2.605, 7.966], [10.199, 0.135, 0.492], [0.771, 9.888, 6.312], [6.928, 2.046, 2.844], [2.561, 10.141, 8.931], [2.181, 0.208, 0.539], [3.496, 6.671, 4.846], [1.001, 0.043, 2.887], [7.024, 9.742, 1.257], [3.025, 3.873, 10.161], [4.44, 1.053, 10.038], [5.333, 4.437, 2.85], [2.999, 5.432, 2.41], [1.859, 4.586, 4.497], [0.39, 4.126, 9.837], [5.319, 10.798, 8.104], [3.454, 2.74, 4.283], [0.238, 2.796, 3.667], [1.823, 3.638, 7.105], [3.794, 2.102, 7.842], [6.396, 2.176, 8.464], [6.956, 3.852, 0.844], [0.082, 7.988, 7.966], [2.369, 8.96, 4.371], [6.176, 9.167, 9.843], [0.846, 8.778, 10.412], [6.593, 10.655, 3.697], [1.5, 2.948, 1.317], [4.026, 0.227, 3.426], [7.247, 1.141, 0.569], [8.077, 0.267, 9.167], [9.18, 9.259, 6.991], [1.867, 8.31, 1.667], [1.389, 1.528, 9.304], [0.428, 1.641, 6.677], [8.805, 8.962, 9.662], [7.054, 9.29, 5.955], [5.54, 1.449, 5.283], [5.432, 6.182, 0.793], [0.398, 7.412, 5.424], [7.735, 0.614, 6.725], [10.928, 5.983, 2.289], [5.139, 5.429, 8.724], [9.205, 0.653, 3.725], [7.445, 4.557, 7.159], [10.968, 10.709, 8.457], [10.191, 6.672, 10.431], [2.591, 8.193, 6.929], [8.741, 6.752, 8.19], [9.26, 2.595, 1.538], [4.879, 8.978, 4.926], [4.406, 10.201, 1.001], [7.596, 6.963, 10.646], [8.393, 2.976, 5.336], [7.138, 8.136, 3.623], [4.449, 1.919, 1.44], [6.043, 6.047, 4.831], [1.695, 5.987, 0.288], [9.398, 8.526, 1.321], [8.564, 6.503, 5.193]], "Si": [[7.669, 2.508, 1.441], [6.402, 9.308, 4.543], [5.023, 1.297, 8.523], [8.939, 7.306, 9.678], [7.809, 1.454, 8.093], [8.753, 3.772, 6.672], [7.402, 6.506, 4.077], [3.778, 8.075, 4.218], [4.074, 1.27, 4.702], [10.657, 9.479, 7.464], [6.309, 5.048, 1.752], [1.743, 4.972, 10.062], [1.535, 8.499, 5.737]], "Zr": [[1.903, 0.522, 7.537], [1.134, 4.509, 2.567], [1.524, 2.727, 5.214], [2.578, 10.153, 2.333], [0.065, 7.439, 0.97], [0.108, 3.174, 8.125], [7.271, 9.57, 7.861], [6.073, 5.858, 6.876], [2.052, 7.827, 8.844]]}}, "run_times": ["melt and quench on the learned potential PET-MAD-S 1.6 (with VASP's single points, to correct its pressure), 6 runs (97 to 103 atoms): 3,352 to 5,430 s each on 4 vCPUs (Intel Xeon).", "r²SCAN+rVV10 relaxation in VASP, 6 runs (97 to 103 atoms): 349 to 503 s each on 16 vCPUs (AMD EPYC, Intel Xeon).", "r²SCAN response to a field in VASP, 4 runs (97 to 103 atoms): 1,400 to 2,302 s each on 16 vCPUs (AMD EPYC).", "r²SCAN+rVV10 force constants in VASP, 4 runs (97 to 103 atoms): 535 to 750 s each on 16 vCPUs (AMD EPYC).", "r²SCAN+rVV10 elastic constants in VASP, 6 runs (97 to 103 atoms): 864 to 1,276 s each on 16 vCPUs (AMD EPYC).", "HSE06 levels in VASP, 4 runs (97 to 103 atoms): 212 to 409 s each on 16 vCPUs (AMD EPYC).", "r²SCAN optical spectrum in VASP, 4 runs (97 to 103 atoms): 563 to 896 s each on 16 vCPUs (AMD EPYC, Intel Xeon)."]}